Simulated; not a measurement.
{"formula": "La2NF", "space_group": "R-3m", "property": "band gap", "method": {"name": "HSE06, without phonons or spin–orbit coupling", "program": "dft", "known_error": "In our tests HSE06 closed several narrow gaps, of up to 0.3 eV, and an optical one of 0.75 eV. A zero can also be false where the real crystal has a lower symmetry."}, "notes": ["The calculation keeps the crystal's symmetry, so it could miss a gap that needs orbitals or charges to order, or atoms to pair."], "values": {"band_gap_eV": 0.0}, "structure": {"cell": {"a": 3.684, "c": 18.701}, "sites": [["La", "6c", 0, 0, 0.2597], ["N", "3a", 0, 0, 0], ["F", "3b", 0, 0, 0.5]], "relaxed_in": "r²SCAN", "starting_structure": "a calculated one, made by putting other elements into a structure from the Materials Project or the Crystallography Open Database and relaxing it with the learned potential PET-OMat"}, "ground_state": {"method": "r²SCAN", "program": "dft", "energy_above_hull_meV_per_atom": 60, "band_gap_eV": 0.0, "magnetic_order": "none"}, "run_times": {"this_property": ["HSE06 single point with band energies (4 atoms, 256 k-points, bands at 8 k-points): 86 s on 16 vCPUs (AMD EPYC)."]}}